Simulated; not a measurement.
{"film": "amorphous Ga–Zn oxide (Ga:Zn = 1:1)", "defect": "two H in an oxygen vacancy", "method": "Plane-wave PAW DFT in VASP 6.6.1, with the potentials In_d, Ga_d_GW, Zn, O and H, at 450 eV, in a periodic amorphous cell of about 72 metal atoms, made self-consistent at the one k-point (¼, ¼, ¼). Each run begins with a rough one in PBEsol, which in a charged cell gives a BRMIX warning, as it starts from neutral atoms. Every run is a single point at a structure that r²SCAN relaxed in our DFT code, in a cell that a learned potential had quenched. A defect's structure is a minimum from a search about one site. It needn't be the lowest there, nor its charge the stable one. The cell has one defect for about 100 O, and a uniform background cancels any charge. Its O are matched to the perfect film's by the least movement, which also names any vacant site, and a distance from the defect is from the nearest of that site and its H. r²SCAN and LAK are meta-GGAs, and HSE06 is a screened hybrid. A shift is a core electron's binding energy, as XPS sees it, less its element's mean in the perfect cell. An initial-state shift has no hole, and is that of the depth of r²SCAN's 1s level, for the metals too. A shift with the hole comes from the cost in total energy of taking an electron from one atom's O 1s, In 3d, Ga 2p or Zn 2p shell and out of the cell, while the valence electrons relax, without spin, and the atoms and the other core electrons are held. That cost less the 1s level's depth is set against its mean over eight O, or two atoms of that metal, drawn at random from the perfect cell, and the difference is added to the initial-state shift. A defect's cell is aligned with the perfect one on the levels of the half of the atoms that lie furthest from the defect. The atoms described are any hydroxyl's O, the nearest metal to any H on metal and, where electrons are trapped, the nearby metal or pair of metals whose spheres gain most s electrons in r²SCAN. Beside an H, those must also match the metals that hold the electrons in our DFT code. If that leaves no O or no metal, the most changed one is added, which is that within 4 Å whose 1s level the defect moves most, up or down. In, Ga and Zn count as bonded to O within 2.65, 2.35 and 2.5 Å, and to H within 2.45, 2.2 and 2.25, and H to O within 1.3.", "film's_making": "The film is modelled by 8 cubic, periodic and stoichiometric cells of 162 atoms, with no surface and no hydrogen of their own. A learned potential cooled each from a melt, at 10 K/ps from 1,900 to 700 K, at no pressure. r²SCAN relaxed the cells to zero pressure, though a cube keeps a shear stress of about 1 GPa, and aged them: it put a vacancy (neutral, and +2) or a proton at each O, or a hydride beside each metal atom, relaxed, undid that and relaxed again, and kept any form that was over 0.04 eV lower with no O–O or metal–metal bond. A wider search can still find lower ones. A sputtered or ALD film isn't made so, and its structure may differ.", "known_errors": "An initial-state shift can have the wrong sign beside a defect: in our first 450 or so defects, r²SCAN's hole added 0.4 to 1.0 eV at a hydroxyl, and took 0.3 to 1.0 eV from a metal with trapped electrons, 0.2 ± 0.1 from a hydride's metal and 0.1 ± 0.2 from an O beside a vacancy. Beside a charged defect that was alone, with no free carriers, the shifts would be roughly 0.2 eV higher for each positive charge and lower for each negative one, which can be 100% of them, and that isn't added. The few drawn atoms leave the zero of the shifts with a hole unsure by about 0.04 eV, or 8% of a shift of 0.5 eV. In five defects' cells, a cutoff of 600 eV or four k-points moved r²SCAN's shifts by at most 0.01 eV, or 2% of their mean size. Between gases, such shifts were within about 5% of those of PySCF with all electrons, though each metal had only two or three gases. No larger cell was tried, and no second code has repeated a film.", "lab_check": "Against hydroxyls' measured O 1s shifts in eight crystalline hydroxides and oxyhydroxides, r²SCAN's were 14% (0.16 eV) off on average, mostly too small, which passes our bar of 25%. LAK's and HSE06's were 12% off. In amorphous InGaZnO₄, ZnGa₂O₄ and ZnAl₂O₄, seven separations of O 1s from a metal's line, less the same in that metal's own oxide, were 92% (0.23 eV) off in r²SCAN, which misses that bar, though the sources themselves scatter by 0.1 to 0.3 eV. The shifts of metal–metal bonds in GaSe and InSe had the right sign and were 33% too small, but are too few for a test. No shift at a vacancy or a hydride was checked.", "series": "XPS shifts: pairs of H in oxygen vacancies in amorphous Ga–Zn oxide (Ga:Zn = 1:1)", "cell": {"name": "cell 6, site 89", "atoms_with_no_defect": "Ga36 Zn36 O90", "side_Å": 12.66, "film's_density_g/cm³": 5.17}, "charge": "0", "hydrogen_is": "two H on metals", "metals_about_the_vacant_site_in_the_perfect_film": "Ga2Zn", "atoms_within_4_Å_of_the_defect_or_described_below,_by_their_numbers_in_this_cell,_xyz_in_Å": "the vacant site: 0.08 0.26 0.26; H 161: 0.00 0.00 0.00; H 162: 0.56 2.57 -0.45; Ga 6: 0.48 -1.54 0.23; Ga 13: 0.44 3.35 1.01; Zn 45: 0.03 1.26 -1.51; Zn 70: 2.18 4.37 -1.03; O 120: 0.78 5.10 0.14; O 147: 1.96 2.49 1.76; O 92: -1.68 2.30 -1.80; O 128: 2.81 -0.09 0.30; O 103: 1.98 0.92 -2.17; O 116: -1.08 2.79 1.82; O 136: -0.96 -2.63 0.28; O 100: 1.56 -2.07 -1.18; Zn 37: -2.50 -1.50 0.23; O 83: 3.50 2.86 -0.63; O 79: -0.32 0.08 -2.99; Zn 39: -1.56 1.06 2.65; O 114: 1.36 -1.98 1.90; Ga 22: 3.24 1.65 0.73; O 157: -2.41 -0.56 1.96; Ga 15: 2.69 -0.65 -1.47; O 139: -2.75 -0.50 -1.49; O 101: 2.30 3.72 -2.90; Ga 7: -1.86 4.15 -1.97; O 135: -0.14 0.12 3.53; Ga 29: 3.26 2.20 -2.41; O 105: -0.35 4.91 -2.70; O 143: -2.12 4.65 -0.21; Ga 30: -1.67 -1.09 -2.90; Ga 12: 0.32 -1.62 3.46; Zn 69: -2.84 3.20 0.94; Ga 32: -3.23 1.29 -1.66; Ga 8: 0.87 4.20 -3.94; Zn 67: 3.19 -1.09 2.12; O 125: 0.73 4.35 3.01", "about_this_form": ["The film doesn't go back once this defect is undone, so its changes include a lasting rearrangement."], "atoms": [{"line": "O 1s of atom 120", "is": "the most changed O within 4 Å", "neighbours_(and_how_many_O_each_metal_has)": "Ga at 1.97 Å (4 O), Zn at 1.97 Å (4 O), Ga at 1.98 Å (4 O), Zn at 2.13 Å (4 O)", "from_the_defect_Å": 2.61, "in_the_perfect_film": "Ga at 1.84 Å (4 O), Zn at 1.87 Å (4 O), Zn at 1.92 Å (4 O)", "moved_from_there_Å": 0.35, "initial-state_shift_in_r²SCAN_eV": 0.68, "of_which_the_change_from_the_perfect_film_eV": 1.02, "shift_with_the_hole_eV": {"r²SCAN": 0.44, "LAK": 0.43, "HSE06": 0.47}}, {"line": "Ga 2p of atom 6", "is": "the nearest metal to an H on metal", "neighbours": "O at 1.82, 1.85 and 1.94 Å; H at 1.63 Å; nearest metal Ga at 2.92 Å", "from_the_defect_Å": 1.63, "in_the_perfect_film": "O at 1.80, 1.83, 1.88 and 1.92 Å; nearest metal Ga at 2.93 Å", "moved_from_there_Å": 0.08, "initial-state_shift_in_r²SCAN_eV": 0.28, "of_which_the_change_from_the_perfect_film_eV": 0.13, "shift_with_the_hole_eV": {"r²SCAN": 0.09, "LAK": 0.11, "HSE06": 0.08}}, {"line": "Ga 2p of atom 13", "is": "the nearest metal to an H on metal", "neighbours": "O at 1.82, 1.90, 1.98 and 2.25 Å; H at 1.67 Å; nearest metal Zn at 2.87 Å", "from_the_defect_Å": 1.67, "in_the_perfect_film": "O at 1.81, 1.83, 1.89 and 1.90 Å; nearest metal Zn at 2.98 Å", "moved_from_there_Å": 2.29, "initial-state_shift_in_r²SCAN_eV": 0.64, "of_which_the_change_from_the_perfect_film_eV": 0.42, "shift_with_the_hole_eV": {"r²SCAN": 0.37, "LAK": 0.41, "HSE06": 0.4}}], "other_atoms_within_4_Å": {"columns": "the atom (and its neighbours), its distance from the defect in Å, its initial-state shift in r²SCAN, and the change in that from the perfect film, in eV", "rows": ["Zn 45 (3 O and 2 H, was 4 O) 1.76 0.70 0.52", "Zn 70 (4 O) 2.50 0.40 0.34", "O 147 (Ga3) 2.62 0.32 -0.18", "O 92 (Ga2Zn) 2.63 -0.17 -0.18", "O 128 (Ga2Zn) 2.75 -0.21 -0.08", "O 103 (Ga2Zn) 2.77 -0.18 -0.10", "O 116 (GaZn3) 2.82 0.10 0.39", "O 136 (GaZn2) 2.82 -0.49 0.00", "O 100 (Ga2Zn) 2.85 0.06 -0.10", "Zn 37 (4 O) 2.92 -0.41 -0.06", "O 83 (Ga2Zn) 2.96 0.08 -0.09", "O 79 (GaZn2) 3.00 -0.79 -0.04", "Zn 39 (4 O, was 5 O) 3.01 -0.08 -0.18", "O 114 (Ga2Zn2) 3.06 1.01 -0.05", "Ga 22 (4 O) 3.07 0.11 -0.12", "O 157 (Zn4) 3.13 -0.49 0.08", "Ga 15 (4 O) 3.14 -0.03 -0.02", "O 139 (Ga2Zn) 3.17 0.16 -0.05", "O 101 (Ga2Zn) 3.22 0.17 0.06", "Ga 7 (4 O) 3.27 -0.41 0.02", "O 135 (GaZn2, was Ga2Zn) 3.28 -0.24 -0.78", "Ga 29 (4 O) 3.35 -0.09 -0.06", "O 105 (Ga2Zn) 3.37 -0.09 0.17", "O 143 (Ga2Zn) 3.41 -0.45 0.07", "Ga 30 (4 O) 3.52 -0.26 -0.04", "Ga 12 (4 O) 3.72 0.36 -0.32", "Zn 69 (5 O) 3.73 -0.22 0.01", "Ga 32 (4 O) 3.86 -0.02 -0.06", "Ga 8 (4 O) 3.87 0.11 0.00", "Zn 67 (5 O, was 4 O) 3.87 0.27 -0.14", "O 125 (Ga2Zn2, was GaZn2) 3.90 0.08 0.46"]}, "initial-state_shifts_in_r²SCAN_of_the_cell's_89_O": {"mean_change_from_the_perfect_film_of_the_18_within_4_Å_eV": 0.03, "greatest_eV": {"here": 1.01, "at_the_same_sites_in_the_perfect_film": 1.06}, "number_over_+0.8_eV": {"here": 1, "at_the_same_sites_in_the_perfect_film": 1}}, "mean_seconds_for_one_hole_on_16_vCPUs,_with_the_last_two_starting_from_r²SCAN's_orbitals": {"the start in PBEsol": 268, "r²SCAN": 355, "LAK": 368, "HSE06": 2714}, "run_times": ["r²SCAN ground state, with core levels and field gradients, in VASP, 2 runs (162 to 163 atoms): 515 to 529 s each on 16 vCPUs (AMD EPYC, Intel Xeon).", "single points with a core hole in r²SCAN, then LAK, then HSE06, in VASP, 3 runs (163 atoms): 3,274 to 4,447 s each on 16 vCPUs (AMD EPYC, Intel Xeon).", "LAK ground state, with core levels and field gradients, in VASP (163 atoms): 547 s on 16 vCPUs (Intel Xeon).", "HSE06 ground state, with core levels and field gradients, in VASP (163 atoms): 2,735 s on 16 vCPUs (Intel Xeon)."]}